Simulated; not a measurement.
{"formula": "La3CuSnS7", "space_group": "P6_3", "property": "infrared spectrum", "method": {"name": "r²SCAN, from the harmonic vibrations at Γ and the Born charges", "program": "dft", "known_error": "In our tests of r²SCAN on 200 measured infrared and Raman lines of 41 crystals, half of the frequencies were within 1.6% and nine in ten within 7%, soft ones worst, but no intensity was compared with a measurement."}, "notes": ["By symmetry, the optical modes are 12E2, seen in Raman spectra alone; 11A + 11E1, seen in both Raman and infrared spectra; and 12B, seen in neither.", "Only a few kinds of bond are examined in naming a mode's motion, so it may also stretch others.", "The lines are at their harmonic, transverse frequencies. Stability away from Γ wasn't calculated. Intensities are areas, averaged over directions and for a mole of the formula as it's written. A relative one has the largest as 100, and is null where symmetry forbids the line. Brackets give the direction of the field that is absorbed. Only the main shares of the kinetic energy are given.", "The values leave out spin–orbit coupling.", "The remaining notes are on the crystal's structure and ground state.", "r²SCAN puts Cu's and Ag's filled d levels too high, so such a compound's gap is typically 0.6 to 1.1 eV too narrow, and can close."], "structure": {"cell": {"a": 10.334, "c": 6.137}, "sites": [["La", "6c", 0.1352, 0.3569, 0], ["Cu", "2a", 0, 0, 0.0492], ["Sn", "2b", "1/3", "2/3", 0.4246], ["S", "2b", "1/3", "2/3", 0.8091], ["S", "6c", 0.0917, 0.5743, 0.2602], ["S", "6c", 0.0962, 0.2489, 0.5345]], "relaxed_in": "r²SCAN", "starting_structure": "a calculated one from the Materials Project"}, "values": {"infrared_active_lines": 22, "strongest_line_cm-1": 224, "its_intensity_km_per_mol": 1747, "total_intensity_km_per_mol": 4999, "highest_polar_longitudinal_frequency_cm-1": 395, "lines": [{"frequency_cm-1": 46, "symmetry": "A (∥ c)", "relative_intensity": 2, "raman_active": true, "kinetic_energy": "La 76%, S 16%"}, {"frequency_cm-1": 67, "symmetry": "A (∥ c)", "relative_intensity": 4, "raman_active": true, "kinetic_energy": "Cu 67%, La 19%"}, {"frequency_cm-1": 70, "symmetry": "B", "relative_intensity": null, "raman_active": false, "kinetic_energy": "Cu 96%"}, {"frequency_cm-1": 73, "symmetry": "E2", "relative_intensity": null, "raman_active": true, "kinetic_energy": "Sn 52%, La 25%, S 20%"}, {"frequency_cm-1": 73, "symmetry": "E1 (⊥ c)", "relative_intensity": 0, "raman_active": true, "kinetic_energy": "La 73%, Sn 18%"}, {"frequency_cm-1": 78, "symmetry": "E2", "relative_intensity": null, "raman_active": true, "kinetic_energy": "La 84%"}, {"frequency_cm-1": 79, "symmetry": "B", "relative_intensity": null, "raman_active": false, "kinetic_energy": "La 54%, Sn 32%"}, {"frequency_cm-1": 89, "symmetry": "E1 (⊥ c)", "relative_intensity": 1, "raman_active": true, "kinetic_energy": "Sn 39%, La 35%, S 19%"}, {"frequency_cm-1": 90, "symmetry": "B", "relative_intensity": null, "raman_active": false, "kinetic_energy": "La 90%"}, {"frequency_cm-1": 95, "symmetry": "E2", "relative_intensity": null, "raman_active": true, "kinetic_energy": "La 77%, Sn 15%"}, {"frequency_cm-1": 109, "symmetry": "E1 (⊥ c)", "relative_intensity": 5, "raman_active": true, "kinetic_energy": "La 62%, Cu 24%"}, {"frequency_cm-1": 109, "symmetry": "E2", "relative_intensity": null, "raman_active": true, "kinetic_energy": "La 37%, Cu 34%, S 28%"}, {"frequency_cm-1": 112, "symmetry": "A (∥ c)", "relative_intensity": 4, "raman_active": true, "kinetic_energy": "Sn 44%, La 30%, S 25%"}, {"frequency_cm-1": 119, "symmetry": "E2", "relative_intensity": null, "raman_active": true, "kinetic_energy": "La 49%, Cu 23%, S 22%"}, {"frequency_cm-1": 125, "symmetry": "E1 (⊥ c)", "relative_intensity": 12, "raman_active": true, "kinetic_energy": "La 44%, S 33%, Cu 22%"}, {"frequency_cm-1": 134, "symmetry": "B", "relative_intensity": null, "raman_active": false, "kinetic_energy": "La 48%, Sn 37%"}, {"frequency_cm-1": 138, "symmetry": "B", "relative_intensity": null, "raman_active": false, "kinetic_energy": "La 96%"}, {"frequency_cm-1": 151, "symmetry": "A (∥ c)", "relative_intensity": 29, "raman_active": true, "kinetic_energy": "S 59%, La 27%"}, {"frequency_cm-1": 151, "symmetry": "E1 (⊥ c)", "relative_intensity": 4, "raman_active": true, "kinetic_energy": "S 79%"}, {"frequency_cm-1": 166, "symmetry": "A (∥ c)", "relative_intensity": 3, "raman_active": true, "kinetic_energy": "La 76%, S 19%"}, {"frequency_cm-1": 171, "symmetry": "E2", "relative_intensity": null, "raman_active": true, "kinetic_energy": "S 88%"}, {"frequency_cm-1": 173, "symmetry": "B", "relative_intensity": null, "raman_active": false, "kinetic_energy": "S 96%"}, {"frequency_cm-1": 177, "symmetry": "A (∥ c)", "relative_intensity": 8, "raman_active": true, "kinetic_energy": "S 82%"}, {"frequency_cm-1": 183, "symmetry": "E1 (⊥ c)", "relative_intensity": 1, "raman_active": true, "kinetic_energy": "S 93%"}, {"frequency_cm-1": 187, "symmetry": "E2", "relative_intensity": null, "raman_active": true, "kinetic_energy": "S 98%"}, {"frequency_cm-1": 190, "symmetry": "E1 (⊥ c)", "relative_intensity": 44, "raman_active": true, "kinetic_energy": "S 90%"}, {"frequency_cm-1": 193, "symmetry": "E2", "relative_intensity": null, "raman_active": true, "kinetic_energy": "S 91%"}, {"frequency_cm-1": 207, "symmetry": "B", "relative_intensity": null, "raman_active": false, "kinetic_energy": "S 95%"}, {"frequency_cm-1": 213, "symmetry": "A (∥ c)", "relative_intensity": 18, "raman_active": true, "kinetic_energy": "S 87%"}, {"frequency_cm-1": 224, "symmetry": "E1 (⊥ c)", "relative_intensity": 100, "raman_active": true, "kinetic_energy": "S 86%"}, {"frequency_cm-1": 228, "symmetry": "E2", "relative_intensity": null, "raman_active": true, "kinetic_energy": "S 91%"}, {"frequency_cm-1": 232, "symmetry": "B", "relative_intensity": null, "raman_active": false, "kinetic_energy": "S 94%"}, {"frequency_cm-1": 237, "symmetry": "A (∥ c)", "relative_intensity": 0, "raman_active": true, "kinetic_energy": "S 93%"}, {"frequency_cm-1": 256, "symmetry": "B", "relative_intensity": null, "raman_active": false, "kinetic_energy": "S 95%"}, {"frequency_cm-1": 269, "symmetry": "E2", "relative_intensity": null, "raman_active": true, "kinetic_energy": "S 90%"}, {"frequency_cm-1": 281, "symmetry": "B", "relative_intensity": null, "raman_active": false, "kinetic_energy": "S 99%", "motion": "stretches Cu–S"}, {"frequency_cm-1": 284, "symmetry": "E1 (⊥ c)", "relative_intensity": 15, "raman_active": true, "kinetic_energy": "S 96%"}, {"frequency_cm-1": 290, "symmetry": "A (∥ c)", "relative_intensity": 2, "raman_active": true, "kinetic_energy": "S 99%", "motion": "stretches Cu–S"}, {"frequency_cm-1": 302, "symmetry": "E1 (⊥ c)", "relative_intensity": 0, "raman_active": true, "kinetic_energy": "S 73%, Cu 26%", "motion": "stretches Cu–S"}, {"frequency_cm-1": 303, "symmetry": "E2", "relative_intensity": null, "raman_active": true, "kinetic_energy": "S 77%, Cu 21%", "motion": "stretches Cu–S"}, {"frequency_cm-1": 342, "symmetry": "E1 (⊥ c)", "relative_intensity": 21, "raman_active": true, "kinetic_energy": "S 81%, Sn 18%", "motion": "stretches Sn–S"}, {"frequency_cm-1": 343, "symmetry": "A (∥ c)", "relative_intensity": 0, "raman_active": true, "kinetic_energy": "S 99%", "motion": "stretches Sn–S"}, {"frequency_cm-1": 344, "symmetry": "B", "relative_intensity": null, "raman_active": false, "kinetic_energy": "S 99%", "motion": "stretches Sn–S"}, {"frequency_cm-1": 353, "symmetry": "E2", "relative_intensity": null, "raman_active": true, "kinetic_energy": "S 79%, Sn 19%", "motion": "stretches Sn–S"}, {"frequency_cm-1": 385, "symmetry": "A (∥ c)", "relative_intensity": 13, "raman_active": true, "kinetic_energy": "S 81%, Sn 18%", "motion": "stretches Sn–S"}, {"frequency_cm-1": 385, "symmetry": "B", "relative_intensity": null, "raman_active": false, "kinetic_energy": "S 81%, Sn 19%", "motion": "stretches Sn–S"}]}, "ground_state": {"method": "r²SCAN", "program": "dft", "energy_above_hull_meV_per_atom": 0, "magnetic_order": "none"}, "notes_on_the_results": {"notes": ["The Born charges, as means over directions and each element's atoms, are 4.22 for La, 0.23 for Cu, 3.24 for Sn and −2.31 for S. A line's dipole needn't follow from the mean Born charges, since their principal values run from 3.38 to 5.30 for La and from −3.05 to −1.59 for S."]}, "run_times": {"this_property": ["r²SCAN DFPT Γ-point phonons, permittivity and Born charges with their ground state (24 atoms, 45 k-points, further k-points of its own for the field's response): 3.3 min on 16 vCPUs (AMD EPYC)."]}}